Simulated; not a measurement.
{"series": "A molecule breaks one of a surface atom's bonds (the proton's relay: H₂O; the surface: α-cristobalite SiO₂(101) with 2.4 OSiMe₃ and 2.4 OH per nm²; the site: 1; the bond: to CH₃; the atom's end groups: (CH₃)₃; the atom's bonds to the solid: 1)", "what_changes": "the etchant", "about": "These values are gathered from the members' own records, and the series may have further members that aren't given here. A pair of members is compared in the methods that have both. The methods disagree on it if two put it in opposite orders, each by more than any stated margin, and it's otherwise too close to tell if one is within that margin. Signs are counted likewise. A percentage is null where the mean size is within the margin. Agreement between methods doesn't show that they're right.", "quantities": [{"quantity": "the barrier from the lowest earlier minimum on the surface to the saddle, in eV", "methods_and_checks": ["Plane-wave PAW DFT on slabs in the DFT code, with no zero-point terms. A learned potential proposed the structures, r²SCAN+rVV10 converged them, and any other method is a single point on those. Where 17 saddles from the same search were set against experiments, mostly for small molecules on silicon and metals, r²SCAN+rVV10's energy from the gas was off by 0.38 eV on average (70% of their mean size), and too low in 16. Against seven measured activation energies of eliminations from silanes, halodisilanes and germanes in the gas, r²SCAN+rVV10 with zero-point terms was off by 0.18 eV on average (8%), and missed our mark on the changes between like reactions (0.28 eV off, or about 100% of their mean size). On those molecules ωB97M-V (7%) and CCSD(T) (5%) met our marks. The highest step of one atom's removal didn't predict the measured activation energies of eight whole etches of Si and SiO₂, and missed our mark. Three of those, all by halogens or their atoms, had a stage for which no path to a stable product was found, and the other five were off by 0.8 eV on average (about 80%). RPBE has no dispersion term, so can put a state that dispersion binds, as it does a large adsorbed molecule, far too high. The methods' agreement is therefore also counted without it. A value “on a cluster” is a hybrid's on the slab, corrected to the named method on a cluster that is cut from it, and so isn't independent of that hybrid's."], "members": [{"member": "HCl", "note": "Its own record lists a doubt.", "r²SCAN+rVV10": 2.29, "CCSD(T) on a cluster": 2.6, "HSE06-D3(BJ)": 2.44, "rev-vdW-DF2": 2.35, "RPBE": 2.54, "ωB97M-V": 2.43}, {"member": "HF", "note": "Its own record lists a doubt.", "r²SCAN+rVV10": 2.42, "CCSD(T) on a cluster": 2.68, "HSE06-D3(BJ)": 2.59, "rev-vdW-DF2": 2.45, "RPBE": 2.58, "ωB97M-V": 2.53}], "agreement": {"margin": 0.03, "all methods but CCSD(T) on a cluster and RPBE": {"on_each_member's_sign": {"agree": 2, "disagree": 0}, "on_each_pair's_order": {"agree": 1, "disagree": 0}}, "all methods": {"on_each_member's_sign": {"agree": 2, "disagree": 0}, "on_each_pair's_order": {"agree": 1, "disagree": 0}}, "HSE06-D3(BJ) against r²SCAN+rVV10": {"on_each_member's_sign": {"agree": 2, "disagree": 0}, "on_each_pair's_order": {"agree": 1, "disagree": 0}, "mean_difference": 0.16, "mean_absolute_difference_as_percent_of_the_mean_size": 6.8, "mean_absolute_difference_in_changes_between_members_as_percent_of_their_mean_size": 15.4}, "rev-vdW-DF2 against r²SCAN+rVV10": {"on_each_member's_sign": {"agree": 2, "disagree": 0}, "on_each_pair's_order": {"agree": 1, "disagree": 0}, "mean_difference": 0.045, "mean_absolute_difference_as_percent_of_the_mean_size": 1.9, "mean_absolute_difference_in_changes_between_members_as_percent_of_their_mean_size": 23.1}, "ωB97M-V against r²SCAN+rVV10": {"on_each_member's_sign": {"agree": 2, "disagree": 0}, "on_each_pair's_order": {"agree": 1, "disagree": 0}, "mean_difference": 0.125, "mean_absolute_difference_as_percent_of_the_mean_size": 5.3, "mean_absolute_difference_in_changes_between_members_as_percent_of_their_mean_size": 23.1}, "CCSD(T) on a cluster against r²SCAN+rVV10": {"on_each_member's_sign": {"agree": 2, "disagree": 0}, "on_each_pair's_order": {"agree": 1, "disagree": 0}, "mean_difference": 0.285, "mean_absolute_difference_as_percent_of_the_mean_size": 12.1, "mean_absolute_difference_in_changes_between_members_as_percent_of_their_mean_size": 38.5}, "RPBE against r²SCAN+rVV10": {"on_each_member's_sign": {"agree": 2, "disagree": 0}, "on_each_pair's_order": {"agree": 1, "disagree": 0}, "mean_difference": 0.205, "mean_absolute_difference_as_percent_of_the_mean_size": 8.7, "mean_absolute_difference_in_changes_between_members_as_percent_of_their_mean_size": 69.2}}}, {"quantity": "the largest rise on the whole way from the reactants to the products, any desorption included, in eV", "methods_and_checks": ["Plane-wave PAW DFT on slabs in the DFT code, with no zero-point terms. A learned potential proposed the structures, r²SCAN+rVV10 converged them, and any other method is a single point on those. Where 17 saddles from the same search were set against experiments, mostly for small molecules on silicon and metals, r²SCAN+rVV10's energy from the gas was off by 0.38 eV on average (70% of their mean size), and too low in 16. Against seven measured activation energies of eliminations from silanes, halodisilanes and germanes in the gas, r²SCAN+rVV10 with zero-point terms was off by 0.18 eV on average (8%), and missed our mark on the changes between like reactions (0.28 eV off, or about 100% of their mean size). On those molecules ωB97M-V (7%) and CCSD(T) (5%) met our marks. The highest step of one atom's removal didn't predict the measured activation energies of eight whole etches of Si and SiO₂, and missed our mark. Three of those, all by halogens or their atoms, had a stage for which no path to a stable product was found, and the other five were off by 0.8 eV on average (about 80%). RPBE has no dispersion term, so can put a state that dispersion binds, as it does a large adsorbed molecule, far too high. The methods' agreement is therefore also counted without it. A value “on a cluster” is a hybrid's on the slab, corrected to the named method on a cluster that is cut from it, and so isn't independent of that hybrid's."], "members": [{"member": "HCl", "note": "Its own record lists a doubt.", "r²SCAN+rVV10": 2.29, "CCSD(T) on a cluster": 2.6, "HSE06-D3(BJ)": 2.44, "rev-vdW-DF2": 2.35, "RPBE": 2.54, "ωB97M-V": 2.43}, {"member": "HF", "note": "Its own record lists a doubt.", "r²SCAN+rVV10": 2.42, "CCSD(T) on a cluster": 2.68, "HSE06-D3(BJ)": 2.59, "rev-vdW-DF2": 2.45, "RPBE": 2.58, "ωB97M-V": 2.53}], "agreement": {"margin": 0.03, "all methods but CCSD(T) on a cluster and RPBE": {"on_each_member's_sign": {"agree": 2, "disagree": 0}, "on_each_pair's_order": {"agree": 1, "disagree": 0}}, "all methods": {"on_each_member's_sign": {"agree": 2, "disagree": 0}, "on_each_pair's_order": {"agree": 1, "disagree": 0}}, "HSE06-D3(BJ) against r²SCAN+rVV10": {"on_each_member's_sign": {"agree": 2, "disagree": 0}, "on_each_pair's_order": {"agree": 1, "disagree": 0}, "mean_difference": 0.16, "mean_absolute_difference_as_percent_of_the_mean_size": 6.8, "mean_absolute_difference_in_changes_between_members_as_percent_of_their_mean_size": 15.4}, "rev-vdW-DF2 against r²SCAN+rVV10": {"on_each_member's_sign": {"agree": 2, "disagree": 0}, "on_each_pair's_order": {"agree": 1, "disagree": 0}, "mean_difference": 0.045, "mean_absolute_difference_as_percent_of_the_mean_size": 1.9, "mean_absolute_difference_in_changes_between_members_as_percent_of_their_mean_size": 23.1}, "ωB97M-V against r²SCAN+rVV10": {"on_each_member's_sign": {"agree": 2, "disagree": 0}, "on_each_pair's_order": {"agree": 1, "disagree": 0}, "mean_difference": 0.125, "mean_absolute_difference_as_percent_of_the_mean_size": 5.3, "mean_absolute_difference_in_changes_between_members_as_percent_of_their_mean_size": 23.1}, "CCSD(T) on a cluster against r²SCAN+rVV10": {"on_each_member's_sign": {"agree": 2, "disagree": 0}, "on_each_pair's_order": {"agree": 1, "disagree": 0}, "mean_difference": 0.285, "mean_absolute_difference_as_percent_of_the_mean_size": 12.1, "mean_absolute_difference_in_changes_between_members_as_percent_of_their_mean_size": 38.5}, "RPBE against r²SCAN+rVV10": {"on_each_member's_sign": {"agree": 2, "disagree": 0}, "on_each_pair's_order": {"agree": 1, "disagree": 0}, "mean_difference": 0.205, "mean_absolute_difference_as_percent_of_the_mean_size": 8.7, "mean_absolute_difference_in_changes_between_members_as_percent_of_their_mean_size": 69.2}}}, {"quantity": "the saddle's energy from the gas, in eV", "methods_and_checks": ["Plane-wave PAW DFT on slabs in the DFT code, with no zero-point terms. A learned potential proposed the structures, r²SCAN+rVV10 converged them, and any other method is a single point on those. Where 17 saddles from the same search were set against experiments, mostly for small molecules on silicon and metals, r²SCAN+rVV10's energy from the gas was off by 0.38 eV on average (70% of their mean size), and too low in 16. Against seven measured activation energies of eliminations from silanes, halodisilanes and germanes in the gas, r²SCAN+rVV10 with zero-point terms was off by 0.18 eV on average (8%), and missed our mark on the changes between like reactions (0.28 eV off, or about 100% of their mean size). On those molecules ωB97M-V (7%) and CCSD(T) (5%) met our marks. The highest step of one atom's removal didn't predict the measured activation energies of eight whole etches of Si and SiO₂, and missed our mark. Three of those, all by halogens or their atoms, had a stage for which no path to a stable product was found, and the other five were off by 0.8 eV on average (about 80%). RPBE has no dispersion term, so can put a state that dispersion binds, as it does a large adsorbed molecule, far too high. The methods' agreement is therefore also counted without it. A value “on a cluster” is a hybrid's on the slab, corrected to the named method on a cluster that is cut from it, and so isn't independent of that hybrid's."], "members": [{"member": "HCl", "note": "Its own record lists a doubt.", "r²SCAN+rVV10": 1.03, "CCSD(T) on a cluster": 1.49, "HSE06-D3(BJ)": 1.23, "rev-vdW-DF2": 1.13, "RPBE": 2.02, "ωB97M-V": 1.3}, {"member": "HF", "note": "Its own record lists a doubt.", "r²SCAN+rVV10": 0.93, "CCSD(T) on a cluster": 1.38, "HSE06-D3(BJ)": 1.24, "rev-vdW-DF2": 1.07, "RPBE": 2.09, "ωB97M-V": 1.2}], "agreement": {"margin": 0.03, "all methods but CCSD(T) on a cluster and RPBE": {"on_each_member's_sign": {"agree": 2, "disagree": 0}, "on_each_pair's_order": {"agree": 0, "disagree": 0, "too_close_to_tell": 1}}, "all methods": {"on_each_member's_sign": {"agree": 2, "disagree": 0}, "on_each_pair's_order": {"agree": 0, "disagree": 1}}, "HSE06-D3(BJ) against r²SCAN+rVV10": {"on_each_member's_sign": {"agree": 2, "disagree": 0}, "on_each_pair's_order": {"agree": 0, "disagree": 0, "too_close_to_tell": 1}, "mean_difference": 0.255, "mean_absolute_difference_as_percent_of_the_mean_size": 26.0, "mean_absolute_difference_in_changes_between_members_as_percent_of_their_mean_size": 110.0}, "rev-vdW-DF2 against r²SCAN+rVV10": {"on_each_member's_sign": {"agree": 2, "disagree": 0}, "on_each_pair's_order": {"agree": 1, "disagree": 0}, "mean_difference": 0.12, "mean_absolute_difference_as_percent_of_the_mean_size": 12.2, "mean_absolute_difference_in_changes_between_members_as_percent_of_their_mean_size": 40.0}, "ωB97M-V against r²SCAN+rVV10": {"on_each_member's_sign": {"agree": 2, "disagree": 0}, "on_each_pair's_order": {"agree": 1, "disagree": 0}, "mean_difference": 0.27, "mean_absolute_difference_as_percent_of_the_mean_size": 27.6, "mean_absolute_difference_in_changes_between_members_as_percent_of_their_mean_size": 0.0}, "CCSD(T) on a cluster against r²SCAN+rVV10": {"on_each_member's_sign": {"agree": 2, "disagree": 0}, "on_each_pair's_order": {"agree": 1, "disagree": 0}, "mean_difference": 0.455, "mean_absolute_difference_as_percent_of_the_mean_size": 46.4, "mean_absolute_difference_in_changes_between_members_as_percent_of_their_mean_size": 10.0}, "RPBE against r²SCAN+rVV10": {"on_each_member's_sign": {"agree": 2, "disagree": 0}, "on_each_pair's_order": {"agree": 0, "disagree": 1}, "mean_difference": 1.07, "mean_absolute_difference_as_percent_of_the_mean_size": 109.7, "mean_absolute_difference_in_changes_between_members_as_percent_of_their_mean_size": 170.0}}}, {"quantity": "the adsorption energy, in eV", "methods_and_checks": ["Plane-wave PAW DFT on slabs in the DFT code, with no zero-point terms. A learned potential proposed the structures, r²SCAN+rVV10 converged them, and any other method is a single point on those. Where 17 saddles from the same search were set against experiments, mostly for small molecules on silicon and metals, r²SCAN+rVV10's energy from the gas was off by 0.38 eV on average (70% of their mean size), and too low in 16. Against seven measured activation energies of eliminations from silanes, halodisilanes and germanes in the gas, r²SCAN+rVV10 with zero-point terms was off by 0.18 eV on average (8%), and missed our mark on the changes between like reactions (0.28 eV off, or about 100% of their mean size). On those molecules ωB97M-V (7%) and CCSD(T) (5%) met our marks. The highest step of one atom's removal didn't predict the measured activation energies of eight whole etches of Si and SiO₂, and missed our mark. Three of those, all by halogens or their atoms, had a stage for which no path to a stable product was found, and the other five were off by 0.8 eV on average (about 80%). RPBE has no dispersion term, so can put a state that dispersion binds, as it does a large adsorbed molecule, far too high. The methods' agreement is therefore also counted without it. A value “on a cluster” is a hybrid's on the slab, corrected to the named method on a cluster that is cut from it, and so isn't independent of that hybrid's."], "members": [{"member": "HCl", "note": "Its own record lists a doubt.", "r²SCAN+rVV10": -1.26, "CCSD(T) on a cluster": -1.1, "HSE06-D3(BJ)": -1.22, "rev-vdW-DF2": -1.22, "RPBE": -0.52, "ωB97M-V": -1.12}, {"member": "HF", "note": "Its own record lists a doubt.", "r²SCAN+rVV10": -1.49, "CCSD(T) on a cluster": -1.3, "HSE06-D3(BJ)": -1.35, "rev-vdW-DF2": -1.39, "RPBE": -0.5, "ωB97M-V": -1.33}], "agreement": {"margin": 0.03, "all methods but CCSD(T) on a cluster and RPBE": {"on_each_member's_sign": {"agree": 2, "disagree": 0}, "on_each_pair's_order": {"agree": 1, "disagree": 0}}, "all methods": {"on_each_member's_sign": {"agree": 2, "disagree": 0}, "on_each_pair's_order": {"agree": 0, "disagree": 0, "too_close_to_tell": 1}}, "HSE06-D3(BJ) against r²SCAN+rVV10": {"on_each_member's_sign": {"agree": 2, "disagree": 0}, "on_each_pair's_order": {"agree": 1, "disagree": 0}, "mean_difference": 0.09, "mean_absolute_difference_as_percent_of_the_mean_size": 6.5, "mean_absolute_difference_in_changes_between_members_as_percent_of_their_mean_size": 43.5}, "rev-vdW-DF2 against r²SCAN+rVV10": {"on_each_member's_sign": {"agree": 2, "disagree": 0}, "on_each_pair's_order": {"agree": 1, "disagree": 0}, "mean_difference": 0.07, "mean_absolute_difference_as_percent_of_the_mean_size": 5.1, "mean_absolute_difference_in_changes_between_members_as_percent_of_their_mean_size": 26.1}, "ωB97M-V against r²SCAN+rVV10": {"on_each_member's_sign": {"agree": 2, "disagree": 0}, "on_each_pair's_order": {"agree": 1, "disagree": 0}, "mean_difference": 0.15, "mean_absolute_difference_as_percent_of_the_mean_size": 10.9, "mean_absolute_difference_in_changes_between_members_as_percent_of_their_mean_size": 8.7}, "CCSD(T) on a cluster against r²SCAN+rVV10": {"on_each_member's_sign": {"agree": 2, "disagree": 0}, "on_each_pair's_order": {"agree": 1, "disagree": 0}, "mean_difference": 0.175, "mean_absolute_difference_as_percent_of_the_mean_size": 12.7, "mean_absolute_difference_in_changes_between_members_as_percent_of_their_mean_size": 13.0}, "RPBE against r²SCAN+rVV10": {"on_each_member's_sign": {"agree": 2, "disagree": 0}, "on_each_pair's_order": {"agree": 0, "disagree": 0, "too_close_to_tell": 1}, "mean_difference": 0.865, "mean_absolute_difference_as_percent_of_the_mean_size": 62.9, "mean_absolute_difference_in_changes_between_members_as_percent_of_their_mean_size": 108.7}}}, {"quantity": "the reaction energy, in eV", "methods_and_checks": ["Plane-wave PAW DFT on slabs in the DFT code, with no zero-point terms. A learned potential proposed the structures, r²SCAN+rVV10 converged them, and any other method is a single point on those. Where 17 saddles from the same search were set against experiments, mostly for small molecules on silicon and metals, r²SCAN+rVV10's energy from the gas was off by 0.38 eV on average (70% of their mean size), and too low in 16. Against seven measured activation energies of eliminations from silanes, halodisilanes and germanes in the gas, r²SCAN+rVV10 with zero-point terms was off by 0.18 eV on average (8%), and missed our mark on the changes between like reactions (0.28 eV off, or about 100% of their mean size). On those molecules ωB97M-V (7%) and CCSD(T) (5%) met our marks. The highest step of one atom's removal didn't predict the measured activation energies of eight whole etches of Si and SiO₂, and missed our mark. Three of those, all by halogens or their atoms, had a stage for which no path to a stable product was found, and the other five were off by 0.8 eV on average (about 80%). RPBE has no dispersion term, so can put a state that dispersion binds, as it does a large adsorbed molecule, far too high. The methods' agreement is therefore also counted without it. A value “on a cluster” is a hybrid's on the slab, corrected to the named method on a cluster that is cut from it, and so isn't independent of that hybrid's."], "members": [{"member": "HCl", "note": "Its own record lists a doubt.", "r²SCAN+rVV10": -1.28, "CCSD(T) on a cluster": -1.23, "HSE06-D3(BJ)": -1.24, "rev-vdW-DF2": -1.21, "RPBE": -1.21, "ωB97M-V": -1.24}, {"member": "HF", "note": "Its own record lists a doubt.", "r²SCAN+rVV10": -1.98, "CCSD(T) on a cluster": -1.9, "HSE06-D3(BJ)": -1.82, "rev-vdW-DF2": -1.89, "RPBE": -2.16, "ωB97M-V": -1.88}], "agreement": {"margin": 0.03, "all methods but CCSD(T) on a cluster and RPBE": {"on_each_member's_sign": {"agree": 2, "disagree": 0}, "on_each_pair's_order": {"agree": 1, "disagree": 0}}, "all methods": {"on_each_member's_sign": {"agree": 2, "disagree": 0}, "on_each_pair's_order": {"agree": 1, "disagree": 0}}, "HSE06-D3(BJ) against r²SCAN+rVV10": {"on_each_member's_sign": {"agree": 2, "disagree": 0}, "on_each_pair's_order": {"agree": 1, "disagree": 0}, "mean_difference": 0.1, "mean_absolute_difference_as_percent_of_the_mean_size": 6.1, "mean_absolute_difference_in_changes_between_members_as_percent_of_their_mean_size": 17.1}, "rev-vdW-DF2 against r²SCAN+rVV10": {"on_each_member's_sign": {"agree": 2, "disagree": 0}, "on_each_pair's_order": {"agree": 1, "disagree": 0}, "mean_difference": 0.08, "mean_absolute_difference_as_percent_of_the_mean_size": 4.9, "mean_absolute_difference_in_changes_between_members_as_percent_of_their_mean_size": 2.9}, "ωB97M-V against r²SCAN+rVV10": {"on_each_member's_sign": {"agree": 2, "disagree": 0}, "on_each_pair's_order": {"agree": 1, "disagree": 0}, "mean_difference": 0.07, "mean_absolute_difference_as_percent_of_the_mean_size": 4.3, "mean_absolute_difference_in_changes_between_members_as_percent_of_their_mean_size": 8.6}, "CCSD(T) on a cluster against r²SCAN+rVV10": {"on_each_member's_sign": {"agree": 2, "disagree": 0}, "on_each_pair's_order": {"agree": 1, "disagree": 0}, "mean_difference": 0.065, "mean_absolute_difference_as_percent_of_the_mean_size": 4.0, "mean_absolute_difference_in_changes_between_members_as_percent_of_their_mean_size": 4.3}, "RPBE against r²SCAN+rVV10": {"on_each_member's_sign": {"agree": 2, "disagree": 0}, "on_each_pair's_order": {"agree": 1, "disagree": 0}, "mean_difference": -0.055, "mean_absolute_difference_as_percent_of_the_mean_size": 7.7, "mean_absolute_difference_in_changes_between_members_as_percent_of_their_mean_size": 35.7}}}]}